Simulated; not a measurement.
{"formula": "MgNi8", "space_group": "I4/mmm", "property": "magnetocrystalline anisotropy and orbital moments", "method": {"name": "r²SCAN with spin–orbit coupling, in the projected form, by second variation, summed by tetrahedra, without the spins' canting", "program": "dft", "known_error": "On 20 ferromagnetic metals in our tests, given their measured structures and orders, it had the measured easy direction for 16 and the anisotropy constant within a factor of two for 10, but another order can reverse its sign. r²SCAN has no unique form for spins that can tilt. On 60 random magnets with small cells, in the DFT code but with smearing, older PAW data and coarser k-meshes, the spin–orbit part in its multicollinear form, which we trust less, differed from the projected form's by a median of 21%, and had the other sign for 6."}, "notes": ["The anisotropy is for 0 K, and includes the dipolar energy. We haven't tested the orbital moments against measurements.", "An element's sites are numbered as they come in the structure.", "The remaining notes are on the crystal's structure and ground state.", "r²SCAN can give a metal moments that are too large, or that the real one lacks, and can choose the wrong order."], "values": {"anisotropy_constant_MJ_per_m3": -0.19, "anisotropy_energy_meV_per_magnetic_atom": -0.015, "easy_plane_at_right_angles_to": "c", "direction_is_clear_of_the_k_point_error": true, "field_that_turns_it_out_of_the_plane_T": 0.84, "spin_magnetisation_T": 0.56, "orbital_moments_μB": {"spins along c": {"Ni1": 0.048, "Ni2": 0.042}, "spins along a": {"Ni1": 0.045, "Ni2": 0.047}}}, "structure": {"cell": {"a": 7.508, "c": 3.527}, "sites": [["Mg", "2a", 0, 0, 0], ["Ni", "8h", 0.3272, 0.3272, 0], ["Ni", "8i", 0.3378, 0, 0]], "relaxed_in": "r²SCAN", "starting_structure": "a calculated one from the Alexandria database"}, "ground_state": {"method": "r²SCAN", "program": "dft", "energy_above_hull_meV_per_atom": 60, "magnetic_order": "ferromagnetic"}, "notes_on_the_results": {"notes": ["Spin–orbit coupling is added to the collinear state by second variation. In r²SCAN the spin moments within atomic spheres are Mg −0.04, Ni1 0.67, Ni2 0.69 μB.", "The spins lie in the plane at right angles to c. Along c they cost 0.0146 meV per magnetic atom more, so K = −0.188 MJ/m³, to within about 0.053 from the k-points and how they are summed.", "In meV per magnetic atom, the energy along a less that along c is made of −0.0146 from spin–orbit coupling in second variation with smearing, −0.0005 from removing the smearing and +0.0004 from the dipolar fields between the atoms (without a sample's shape). Half the change in each element's spin–orbit energy is Mg +0.0000, Ni −0.0146. That splits what two elements cause together equally between them, and would add up to the first part if second order were exact.", "Orbital moments are means over a site's atoms, projected on orthogonalised (Löwdin) atomic orbitals, in second variation, and positive where parallel to the atom's spin.", "As a magnet it has no easy axis, and so no magnetic hardness.", "The dipolar part is summed over the spin density of the run without spin–orbit coupling. It leaves out each atom's field on itself, taking an atom to be all the points that lie nearest to it. With touching spheres as the atoms, it would be +0.0005 meV per magnetic atom, in place of +0.0004.", "In its projected form, r²SCAN sees the spin density only along the direction that is being tested, so a tilt of the spins away from that direction has no exchange field. Symmetry lets the spins cant when they lie along some of these directions. The projected form leaves out the energy of that canting, which can exceed the whole anisotropy, and reverse its sign.", "The finest k-mesh has 3,000 points. The directions' energies are summed on it by tetrahedra, which have no smearing but converge more slowly with the k-mesh. The density, the spin and orbital moments and the elements' shares have a Gaussian smearing of 0.1 eV. The PAW data and the cutoff, of 528 eV, are the defaults of the DFT code."]}, "run_times": {"this_property": ["r²SCAN single point (9 atoms, 375 k-points, spin-polarised): 33 s on 4 vCPUs (Intel Xeon).", "NumPy and SciPy, dipolar sum over the spin density: 6 s on 4 vCPUs (Intel Xeon).", "r²SCAN single point with force-theorem magnetic anisotropy, continued from the converged state (9 atoms, 375 k-points, 3,000-point k-mesh for the non-self-consistent bands, spin-polarised): 5.6 min on 4 vCPUs (Intel Xeon).", "Together these used 25 vCPU-minutes."]}}